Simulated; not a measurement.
{"formula": "AlAsSe3", "space_group": "C2/m", "property": "lattice thermal conductivity", "of": {"temperature_K": 600}, "method": {"name": "the phonons' Boltzmann equation by relaxation times, with three-phonon and isotope scattering, and wave-like tunnelling between branches, on forces from r²SCAN+rVV10", "program": "The DFT code and phono3py 4.13, with our own scripts for the force constants", "known_error": "In our tests near 300 K, some in PBEsol, crystals that were too anharmonic for this method or had imaginary modes came out at 0.3 to 4 times the measured value."}, "notes": ["The crystal is taken as perfectly ordered, and any mixing of its elements on one kind of site, as in a solid solution, would usually lower the conductivity, and greatly if their masses differ widely.", "An element's sites are numbered in the order in which the structure lists them.", "Wavevectors q are in the reciprocal axes of the conventional cell."], "caution": "Some of these results are doubtful; see the notes after them.", "values": {"conductivity_W_per_m_K": null}, "structure": {"cell": {"a": 17.169, "b": 3.52, "c": 10.096, "beta": 119.74}, "sites": [["Al", "4i", 0.1634, 0, 0.4056], ["As", "4i", 0.4473, 0, 0.2508], ["Se", "4i", 0.1409, 0, 0.9237], ["Se", "4i", 0.3017, 0, 0.3954], ["Se", "4i", 0.4249, 0, 0.7931]], "relaxed_in": "r²SCAN+rVV10", "starting_structure": "a calculated one from the Alexandria database"}, "ground_state": {"method": "r²SCAN+rVV10", "program": "dft", "energy_above_hull_meV_per_atom": 82, "magnetic_order": "none"}, "notes_on_the_results": {"notes": ["The conductivity isn't settled, since the fitted force constants give imaginary phonons, among them a long sound wave of 2i cm⁻¹ at q = (0, 1/19, 0) (in the Brillouin zone of C2/m), moving the atoms mostly along c, with 70% of its kinetic energy on Se (24% on Se2 and 24% on Se3) and 22% on As, which may be the fit's error or a real instability.", "With the imaginary modes simply left out, phono3py gives 2.5 W/(m K) at 600 K, as a mean over directions, with principal values from 0.32 to 6.5. That is by relaxation times and tunnelling, and without four-phonon scattering. It may be far off, and counts as no value. In our test in DFT, five real crystals with modes of up to 110i cm⁻¹ came out at 0.3 to 1.9 times their measured conductivities.", "A separate calculation of its harmonic spectrum, by frozen waves, found no imaginary mode at its own wavevectors.", "The remaining notes are on the crystal's structure and ground state.", "At its size, the gap in r²SCAN+rVV10 is typically 20 to 40% too narrow, by our tests, and can be under half the real one."]}, "run_times": {"this_property": ["Drawing of randomly displaced supercells: 2 s on 4 vCPUs (AMD EPYC).", "r²SCAN+rVV10 single point, 146 runs: from 8 s (40 atoms, 5 k-points) to 38 s (50 atoms, 18 k-points) on 16 vCPUs (AMD EPYC), summing to 34 min.", "r²SCAN DFPT permittivity and Born charges with their ground state (10 atoms, 81 k-points, 648-point k-mesh for the density and further k-points of its own for the field's response): 2.8 min on 16 vCPUs (AMD EPYC).", "phono3py, harmonic phonons, after a fit of force constants to given forces (10 atoms, 798 q-points): 47 s on 16 vCPUs (AMD EPYC).", "phono3py, phonon Boltzmann transport by relaxation times with three-phonon scattering, after a fit of force constants to given forces (10 atoms, 798 q-points): 2.9 min on 16 vCPUs (AMD EPYC).", "Together these used 11 vCPU-hours."]}}